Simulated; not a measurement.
{"property": "adsorption energy", "adsorbate": "WF6", "adsorbate_name": "tungsten hexafluoride", "adsorbate_formula": "F6W", "surface": "a free monolayer of MoSe₂", "series": ["Adsorption of WF6 on layered materials, changing the material"], "definition": "The energy of the slab with one adsorbate, less those of the relaxed clean slab and the free adsorbate, so that a negative one means binding. It has no zero-point, thermal or spin–orbit term.", "method": "Plane-wave PAW DFT, with a dipole correction and Gaussian smearing of 0.01 eV, extrapolated to none. r²SCAN+rVV10 relaxed the slabs at a cutoff of 570 eV with a shifted 2×2 mesh. rev-vdW-DF2, RPBE-D3, HSE06-D3 and ωB97M-V are self-consistent single points on those structures, at 510 eV (570 for ωB97M-V). D3 is the dftd3 library's, with zero damping for RPBE and Becke–Johnson damping for HSE06. The free adsorbate is in a box, at Γ. The DFT code's cutoffs are the middle of a smooth edge, and its single points have its search for lower electronic states. The slab's runs have no spin, and that with the adsorbate was tested for a magnetic state.", "slab": "The sheet has the bulk crystal's lattice, and one atom is held so that it can't drift. Its cell has 32 Se and 16 Mo, and one adsorbate on one side, which is 0.66 per nm².", "search": "The learned potential PET-MAD with D3 and another learned potential proposed poses from 240 starts and 48 further moves. DFT took a few steps in 10 trials, and went on to relax 4. The search was for the whole molecule, and didn't look for its reactions, whose products may lie much lower. Starts were put in contact, so a barrier may lie between the gas and a structure here.", "known_errors": "Against 9 measured energies of hydrocarbons, N₂ and CO on graphite or graphene, r²SCAN+rVV10 passed our check. It missed them by 0.01 eV on average (3% of their mean), and changes between like cases by 0.02 eV (7%). The other methods' errors in the energies were 6% in rev-vdW-DF2 and 6% in RPBE-D3. None of those adsorbates had F or W, so this case counts as unchecked. In 76 adsorptions of molecules on silicon and, less often, its oxide and nitride, mostly weak ones, the mean differences from our values corrected to CCSD(T) were 8% (0.05 eV) for r²SCAN+rVV10, 10% for rev-vdW-DF2, 12% for ωB97M-V, 15% for RPBE-D3 and 17% for HSE06-D3. In 70 random cases, two searches that were at least as thorough as this one differed by over 0.05 eV in five (by up to 1.2 eV, or about 50%), and in a sixth only one of them found a minimum with the molecule whole. So a lower structure is missed in a few per cent or more. In 25 cases, 1.3 to 2 times the area moved the energy by 0.02 eV on average (1%), and 0.19 at most. In 27 cases on nine crystalline faces, a slab half as thick again moved it by 0.01 eV on average (1%) and 0.08 at most, but on rutile TiO₂(110) the thickness moved it by up to 0.3 eV (12%).", "adsorption_energy_eV": {"r²SCAN+rVV10": -0.29, "rev-vdW-DF2": -0.23, "RPBE-D3": -0.35, "HSE06-D3": -0.45, "ωB97M-V": -0.3}, "agreement": "The 5 functionals agree on the sign. They span 0.22 eV, or 76% of r²SCAN+rVV10's value.", "in_r²SCAN+rVV10": {"geometry": {"about": "A bond here is a distance within 0.4 Å of the sum of two covalent radii, or 0.3 Å with H.", "binding": "No atom of it is within bonding distance of the surface, and it has no ordinary hydrogen bond.", "pair_that_comes_nearest_to_a_bond_ang": {"adsorbate W to surface Se": 4.39}, "height_of_its_lowest_F_over_the_outermost_Se_ang": 2.9, "its_most_changed_bonds_free_and_adsorbed_ang": {"W–F": [[1.838, 1.841], [1.838, 1.841], [1.838, 1.841], [1.838, 1.838]]}, "largest_move_in_the_slab_but_for_H_ang": {"Se": 0.01}, "shortest_distance_to_its_periodic_images_ang": 10.62}, "parts_of_the_energy_eV": {"straining_the_slab": 0.0, "straining_the_adsorbate": 0.0, "joining_the_two_in_those_shapes": -0.29}, "rVV10's_term_within_the_whole_eV": -0.22, "bader_charges_e": {"net_on_the_adsorbate's_atoms": -0.05}, "dipole_of_the_free_adsorbate_debye": 0.0, "shift_of_the_vacuum_level_on_adsorption_eV": 0.02, "structure": {"about": "In Å, from the slab's nearest atom, with z along the outward normal.", "cell_ang": [[13.222, 0.0, 0.0], [-6.611, 11.45, 0.0], [0.0, 0.0, 24.0]], "adsorbate": ["W -1.59 -0.99 3.97", "F -0.29 -0.24 5.03", "F -2.89 -1.74 2.91", "F -2.89 -0.24 5.04", "F -1.59 -2.49 5.03", "F -1.59 0.51 2.91", "F -0.29 -1.74 2.90"], "nearest_atoms_of_the_slab": ["Se 0.00 0.00 0.00", "Se -1.65 -2.87 0.00", "Se -3.31 0.00 0.00", "Se 1.65 -2.86 0.01", "Se -1.66 2.86 0.01", "Se -4.96 -2.86 0.01", "Mo 0.00 -1.91 -1.65", "Mo -1.66 0.95 -1.65", "Mo -3.31 -1.91 -1.65", "Se 3.30 0.00 0.01"]}}, "orbital_levels_from_the_vacuum_eV": {"about": "A thin slab's edges differ from a thick crystal's, and may be those of either face. An empty level within 1.2 eV of the vacuum is left out.", "r²SCAN+rVV10": {"clean_slab_over_the_whole_zone": {"highest_filled": -5.58, "lowest_empty": -4.02}, "free_adsorbate": {"highest_filled": -11.17, "lowest_empty": -5.23}, "with_the_adsorbate_on_the_mesh": {"highest_filled": -5.64, "lowest_empty": -5.23, "shares_of_those_on_the_adsorbate": [0.0, 0.99]}}, "HSE06": {"clean_slab_over_the_whole_zone": {"highest_filled": -5.73, "lowest_empty": -3.82}, "free_adsorbate": {"highest_filled": -12.37, "lowest_empty": -4.98}, "with_the_adsorbate_on_the_mesh": {"highest_filled": -5.77, "lowest_empty": -4.99, "shares_of_those_on_the_adsorbate": [0.0, 0.99]}}}, "runs_below": "They are those on the slab with its adsorbate, and any that ran out of memory. The references' had like inputs, and are left out with their warnings. The first steps were stopped after six on purpose, which the DFT code can call a failure.", "run_times": ["relaxations with a learned potential, and not DFT (55 atoms): 29 s on one shared H100.", "search for poses with the learned potential PET-MAD-S 1.6.0 and D3 (55 atoms): 585 s on 16 vCPUs (AMD EPYC).", "r²SCAN+rVV10 first steps from several poses in the DFT code, 3 runs (55 atoms): 428 to 770 s each on 8 vCPUs (AMD EPYC, Intel Xeon).", "r²SCAN+rVV10 relaxation, 4 runs (55 atoms): 82 to 105 s each on 8 vCPUs (AMD EPYC, Intel Xeon).", "r²SCAN+rVV10 single point, 2 runs (55 atoms): 754 to 1,038 s each on 16 vCPUs (Intel Xeon).", "rev-vdW-DF2 and RPBE single points (55 atoms): 78 s on 8 vCPUs (Intel Xeon).", "run in the DFT code that needed more memory, 2 runs: 533 to 1,774 s each on 8 vCPUs (AMD EPYC, Intel Xeon).", "HSE06 single point (55 atoms): 756 s on 16 vCPUs (AMD EPYC).", "ωB97M-V single point (55 atoms): 5,877 s on 16 vCPUs (Intel Xeon)."]}